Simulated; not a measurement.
{"formula": "CsLiCN2", "space_group": "P2/c", "property": "point defect", "of": {"defect": "Sr on Cs's site"}, "method": {"name": "r²SCAN supercell at one k-point, searched from several starting structures in PBEsol, corrected for its size, and set against HSE06's band edges", "program": "VASP 6.6.1, with our DFT code for the band edges and the permittivity, and pydefect 0.10.1 for the correction"}, "notes": ["Charges from +1 to −1 were calculated, in a supercell of 60 atoms whose images lie 10.2 Å apart. There, at one mean-value k-point, away from Γ, VASP relaxed twelve defect structures with PBEsol, and then, with r²SCAN, the best at each charge that the defect held. A relaxation stops, often at its first step in the second functional, once it is predicted to gain under 4 meV more in the first or 8 meV in the second, and that gain is counted. One that runs out of steps may have up to 50 meV left. The size correction (after Kumagai and Oba) uses a static permittivity of 9 to 49 by axis.", "The remaining notes are on the crystal's structure and ground state.", "The gap in r²SCAN is typically 20 to 30% too narrow, by our tests."], "caution": "Some of these results are doubtful; see the notes after them.", "structure": {"cell": {"a": 6.224, "b": 4.709, "c": 5.969, "beta": 112.86}, "sites": [["Cs", "2e", 0, 0.2414, 0.25], ["Li", "2f", 0.5, 0.9938, 0.25], ["C", "2b", 0.5, 0.5, 0], ["N", "4g", 0.377, 0.2849, 0.9515]], "relaxed_in": "r²SCAN", "starting_structure": "a calculated one from the Alexandria database"}, "values": {"host_band_gap_eV": 4.01, "stable_charges": [1, 0, -1], "transition_levels": [{"charges": "+1/0", "above_valence_band_eV": 3.16, "below_conduction_band_eV": 0.86}, {"charges": "0/-1", "above_valence_band_eV": 3.62, "below_conduction_band_eV": 0.4}], "formation_energy_with_fermi_level_at_valence_band_top_eV": {"+1": -1.31, "0": 1.84, "-1": 5.46}, "formation_energy_with_fermi_level_in_mid_gap_eV": 0.7, "growth_for_these_energies": {"favours_the_defect": "most", "chemical_potentials_from_elements_at_0_K_eV": {"Sr": -1.1, "Cs": 0.0}, "in_equilibrium_with": ["the phases into which the crystal would decompose, in its place", "elemental Cs", "solid Cs₂CN₂ from the Materials Project", "solid SrCN₂ from the Materials Project"]}, "unpaired_electrons": {"+1": 0, "0": 1, "-1": 0}, "capture_of_a_carrier": {"charge_before": 0, "captures": "hole", "zero_phonon_line_eV": 3.16, "relaxation_energy_eV": 1.44, "mean_phonon_energy_meV": 34, "huang_rhys_factor": null, "classical_barrier_to_nonradiative_capture_eV": 0.51, "emission_peak_if_radiative_eV": 1.72, "emission_width_at_300_K_eV": 0.69}}, "ground_state": {"method": "r²SCAN", "program": "our DFT code", "energy_above_hull_meV_per_atom": 51, "magnetic_order": "none"}, "notes_on_the_results": {"notes": ["Aligned by the mean electrostatic potential, HSE06's valence-band top lies 0.50 eV below r²SCAN's, and its conduction-band bottom 0.13 eV above r²SCAN's, whose gap is 3.38 eV with the supercell's settings. Unless it is said below, a deep level stays put while those edges move, so its depth changes by that edge's shift.", "At a charge of +1, it has 6 N at 2.64 to 3.48 Å, 2 C at 2.86 to 3.11 Å, 2 Li at 3.05 to 3.45 Å and 1 Cs at 3.69 Å, where Cs had 8 N at 3.12 to 3.59 Å, 2 C at 3.13 Å, 4 Li at 3.32 to 3.55 Å and 2 Cs at 3.75 Å (of which 1 Cs is now 4.31 Å away, 2 Li are now 3.59 to 4.43 Å away and 3 N are now 3.91 to 4.22 Å away), and lies 1.0 Å off the site, and 3 N atoms have moved 0.7 to 0.8 Å towards the defect's site. At a charge of 0, with one unpaired electron and 41% of the atoms' spin on one Sr, it has 6 N at 2.61 to 3.79 Å, 2 C at 2.92 to 3.04 Å, 2 Li at 3.40 to 3.45 Å and 1 Cs at 3.90 Å, where Cs had 8 N at 3.12 to 3.59 Å, 2 C at 3.13 Å, 4 Li at 3.32 to 3.55 Å and 2 Cs at 3.75 Å (of which 1 Cs is now 4.85 Å away, 2 Li are now 3.94 to 4.31 Å away and 3 N are now 4.12 to 4.40 Å away), and lies 1.1 Å off the site, and 2 Cs atoms have moved 0.7 Å off their sites. At a charge of −1, it has 5 N at 2.61 to 3.72 Å, 2 C at 2.99 to 3.07 Å and 2 Li at 3.38 to 3.50 Å, where Cs had 8 N at 3.12 to 3.59 Å, 2 C at 3.13 Å, 4 Li at 3.32 to 3.55 Å and 2 Cs at 3.75 Å (of which 2 Cs are now 3.96 to 5.00 Å away, 2 Li are now 3.95 to 4.28 Å away and 4 N are now 3.82 to 4.57 Å away), and lies 1.2 Å off the site, and 2 Cs atoms have moved 0.8 to 0.9 Å off their sites.", "These energies put the crystal 51 meV per atom above its competing phases of other formulas, so it is taken as level with them, which narrows the chemical potentials' range or fixes them.", "At a charge of 0 the defect can capture a hole from the valence-band top, which frees 3.16 eV. The atoms then move, by 14.3 amu^½ Å in mass-weighted distance, and give 1.44 eV to phonons, so the emission peaks at 1.72 eV. Of that relaxation, 0.54 eV is the correction for the cell's size, mostly for the ions' polarisation beyond it. The motion and its forces are only those within the cell. By the forces that set off that motion, the phonons' mean energy is 34 meV, and so the Huang–Rhys factor is 42. That makes the band 0.52 eV wide at half its height in the cold, and 0.69 eV at 300 K. The two states' parabolas cross 0.51 eV up, which is the classical barrier to capture without light. Any error in HSE06's gap passes into these energies. Stiff modes rule the phonons' mean energy, and far softer ones the atoms' motion, so that Huang–Rhys factor can't be trusted. The hole is taken from its band's edge, though by this method it first traps itself in this crystal, by 0.39 eV, which would lower the zero-phonon line by as much. In our tests in GaN, this method's emission peaks were 0.15 to 0.9 eV too low.", "At a charge of +1, 0 and −1 at least one starting structure didn't settle, or rearranged the whole cell, and is left out.", "N₂ is taken as no richer than at 1000 K and 1 bar, and all else is at 0 K. With the Fermi level less than 1.31 eV above the valence-band top its energy is below zero, so it would form until it had pushed the Fermi level back. No growth is in equilibrium with so unstable a crystal. Its own atoms' chemical potentials are on average 0.05 eV higher than those that are used, and one element's may be many times that, which would shift the formation energies, but not the levels.", "Only the nearest neighbours are listed, so longer bonds may be left out. HSE06 often makes so wide a gap too narrow, by a few tenths of an eV or, in the widest, by over 2 eV, so levels may lie further from one edge or both than is given, and one just inside the true gap may be missed. The edges' error also passes into the formation energies of charged states, and of those with a shallow or localised carrier."], "on_the_method": {"known_error": "Twenty donors' levels were 0.15 eV from measured ones on average, but the seven deeper than 0.1 eV were 0.4 off and the worst 1.4; formation energies were 0.5 eV off for Schottky and Frenkel pairs, nearly all in halides, and a like calculation of neutral oxygen vacancies was 0.8 eV off."}}, "run_times": {"this_property": ["Our DFT code, r²SCAN single point (10 atoms, 60 k-points): 9 s on 4 vCPUs (Intel Xeon).", "Our DFT code, HSE06 single point with band energies (10 atoms, 36 k-points, bands at 5 k-points): 46 s on 16 vCPUs (Intel Xeon).", "Our DFT code, r²SCAN single point with band energies (10 atoms, 126 k-points, bands at 4 k-points): 10 s on 4 vCPUs (Intel Xeon).", "Our DFT code, r²SCAN DFPT Γ-point phonons, permittivity and Born charges with their ground state (10 atoms, 60 k-points, further k-points of its own for the field's response): 19 s on 16 vCPUs (Intel Xeon).", "pydefect, finite-size charge corrections, 12 runs: 2 to 3 s each on 4 vCPUs (AMD EPYC), summing to 33 s.", "Its runs, timed or not, include those on the perfect crystal, and any on an element, but not those behind its hull of competing phases."]}}